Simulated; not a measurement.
{"formula": "CuZrI6", "space_group": "C2", "property": "altermagnetism and spin splitting", "method": {"name": "r²SCAN+U+rVV10 (U = 3 eV on Cu)", "program": "dft", "known_error": "Its classing of a given order agreed with a second analysis for all 137 antiferromagnets in our tests, so it is as sure as the calculated order and structure."}, "notes": ["The values leave out spin–orbit coupling.", "The remaining notes are on the crystal's structure and ground state.", "The ground state's band edges weren't searched for again with spin–orbit coupling, so its gap with that may be too wide. The ground state's two gaps alone don't show whether spin–orbit coupling has inverted the bands.", "With spin–orbit coupling a gap in r²SCAN+U+rVV10 is usually too narrow, unless the bands are inverted, so it needn't be nearer the real one than the gap without.", "r²SCAN+U+rVV10 can choose the wrong magnetic order, or give one to a crystal that really has none."], "caution": "The crystal's structure or ground state is in some doubt; see the notes after the results.", "structure": {"cell": {"a": 7.153, "b": 12.649, "c": 6.882, "beta": 100.78}, "sites": [["Cu", "2a", 0, 0, 0], ["Zr", "2b", 0, 0.1046, 0.5], ["I", "4c", 0.1987, 0.9313, 0.7513], ["I", "4c", 0.2233, 0.2508, 0.7307], ["I", "4c", 0.2209, 0.5821, 0.7492]], "relaxed_in": "r²SCAN+U+rVV10 (U = 3 eV on Cu)", "starting_structure": "a calculated one, made by putting other elements into a structure from the Materials Project or the Crystallography Open Database and relaxing it with the learned potential PET-OMat"}, "values": {"is_altermagnet": false, "largest_spin_moment_within_a_sphere_μB": 0.28}, "ground_state": {"method": "r²SCAN+U+rVV10", "program": "dft", "energy_above_hull_meV_per_atom": 51, "magnetic_order": "antiferromagnetic"}, "notes_on_the_results": {"notes": ["In the calculated order, spins are parallel out to 7.15 Å, and opposed in all of the Cu–Cu pairs at 7.27 Å and in none at 8.95 Å. The real crystal's pattern can be another.", "It isn't an altermagnet, since a translation takes one spin's atoms to the other's, which makes the two spins' bands the same at every k-point. None of the orders that were searched is one.", "The remaining notes are on the crystal's structure and ground state.", "Where a spin is spread over several atoms, as here, the gap in r²SCAN+U+rVV10 was mostly from a tenth to nearly all of HSE06's in our tests."]}}